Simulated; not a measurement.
{"formula": "Sr2OsO5", "space_group": "Pnma", "property": "relaxed structure and formation energy", "method": {"name": "r²SCAN", "program": "dft", "known_error": "On oxides and halides in our tests, it missed measured formation enthalpies by 0.07 eV per atom and volumes by 1% on average. Its competing phases and elements may have used any of our builds. Put on one zero, their energies agreed within 0.13 meV per atom in nine of ten, but about one magnetic run in fifty ended in another state."}, "notes": ["A learned potential took the relaxation's first steps, and DFT finished it. No distortion of lower symmetry was looked for, except any that an order of spins or orbitals brings, so the crystal may be unstable against one.", "The values with spin–orbit coupling rest on a further run, with no atom moved and the spins started along c. All the others leave it out.", "The hull is built from a list of measured and predicted phases of these elements, in the same method. Most of those were relaxed by a learned potential and then loosely by DFT, which in a few left the potential's cell as it was.", "In our tests the cohesive energies of 22 transition metals missed by 0.4 eV per atom on average, and a compound carries its elements' errors in proportion.", "A label such as Sr1 counts that element's sites, in the structure's order.", "The formation energy is relative to fcc Sr (ferromagnetic in r²SCAN, unlike the real metal; the moments lower that metal by about 8 meV per Sr atom), hcp Os and O₂ molecules.", "Its gap is called direct or indirect in the zone of the magnetic cell, which is twice as large as the crystal's primitive cell and folds its bands.", "Its band edges weren't searched for again with spin–orbit coupling, so its gap with that may be too wide. Its two gaps alone don't show whether spin–orbit coupling has inverted the bands.", "The magnetic orders were compared without spin–orbit coupling, which is strong on Os, and can change which is lowest.", "r²SCAN can choose the wrong magnetic order, or give one to a crystal that really has none."], "caution": "Some of these results are doubtful; see the notes after them.", "values": {"formation_energy_eV_per_atom": -2.263, "energy_above_hull_meV_per_atom": 18, "cohesive_energy_eV_per_atom": 5.5, "band_gap_eV": 0.13, "gap_is_direct": true, "least_direct_gap_eV": 0.13, "density_g_per_cm3": 6.84, "volume_Å3_per_atom": 13.51, "magnetic_order": "antiferromagnetic", "kind_of_order_is_decided_in_this_method": true, "net_moment_μB_per_formula_unit": 0.0, "formation_energy_with_spin_orbit_eV_per_atom": -2.268, "band_gap_with_spin_orbit_eV": 0.06, "dimensions_of_bonding": 3, "is_polar": false, "nearest_neighbours_Å": {"Os–O": 1.84, "Sr–O": 2.45}, "neighbours": {"Sr1": "10 O at 2.45 to 2.93 Å", "Sr2": "10 O at 2.49 to 3.04 Å [1 more O at 3.40 Å]", "Os": "6 O at 1.84 to 1.98 Å [OsO₆ octahedron, angles 87 to 94°]", "O1": "2 Os at 1.97 Å (180° apart) and 4 Sr (2 at 2.78 and 2 at 2.94 Å)", "O2, O3 and O4": "1 Os at 1.84 to 1.98 Å and 4 Sr at 2.45 to 3.04 Å"}, "shortest_distances_of_other_pairs_Å": {"Sr–Os": 3.36, "Sr–Sr": 3.65, "Os–Os": 3.94}, "lowest_mixture_of_other_formulas": [{"formula": "Sr7Os4O19", "space_group": "C2/m", "share_of_atoms": 0.64, "formation_energy_eV_per_atom": -2.215, "structure_is_from": "OQMD"}, {"formula": "Sr11Os4O24", "space_group": "I4_1/a", "share_of_atoms": 0.357, "formation_energy_eV_per_atom": -2.4, "structure_is_from": "the Materials Project"}, {"formula": "Os", "share_of_atoms": 0.003}], "energy_above_that_mixture_meV_per_atom": 11}, "structure": {"cell": {"a": 7.198, "b": 5.419, "c": 11.087}, "sites": [["Sr", "4c", 0.0121, 0.25, 0.219], ["Sr", "4c", 0.3396, 0.25, 0.9169], ["Os", "4c", 0.3253, 0.25, 0.561], ["O", "4a", 0, 0, 0], ["O", "4c", 0.2151, 0.25, 0.3969], ["O", "4c", 0.4618, 0.25, 0.7064], ["O", "8d", 0.1678, 0.0019, 0.611]], "relaxed_in": "r²SCAN", "before_relaxation": {"source": "a calculated one from the Materials Cloud three-dimensional crystals database, as copied in the data set Massive Atomic Diversity", "space_group": "Pnma", "cell": {"a": 7.173, "b": 5.37, "c": 11.045}, "sites": [["Sr", "4c", 0.0068, 0.25, 0.2223], ["Sr", "4c", 0.3522, 0.25, 0.9199], ["Os", "4c", 0.3297, 0.25, 0.5597], ["O", "4a", 0, 0, 0], ["O", "4c", 0.212, 0.25, 0.3971], ["O", "4c", 0.459, 0.25, 0.7082], ["O", "8d", 0.1675, 0.0014, 0.6111]]}}, "notes_on_the_results": {"notes": ["Through its 10 O, Sr1 shares faces with 7 Sr and 3 Os, an edge with 1 Sr, and corners with 6 Sr and 3 Os. Through its 10 O, Sr2 shares faces with 5 Sr and 3 Os, edges with 3 Sr and 1 Os, and corners with 8 Sr and 1 Os. Through its 6 O, Os shares faces with 6 Sr, an edge with 1 Sr, and corners with 4 Sr and 2 Os (Os–O–Os 180°).", "The crystal lies 18 meV per atom above another structure of this formula, one from our own calculations in space group C2/m. That structure has a formation energy of −2.281 eV per atom and 13.3 Å³ per atom, and is listed with 16 atoms in its primitive cell. On its own mesh of k-points, that structure's gap is 0.1 eV in r²SCAN (a full calculation may find another magnetic order, and a gap that differs by about 1 eV).", "In its magnetic order, a distortion strains the crystal by up to 0.2% and shifts atoms by up to 0.06 Å, which is averaged out in the structure that is given. Before that averaging, Os has 6 O at 1.83 to 1.99 Å.", "Without a U, the gap in r²SCAN of a compound with moments on an open d shell can be several times too narrow."]}, "run_times": {"relaxation_and_ground_state": ["The learned potential PET-MAD, first guess at the structure, which DFT may not use (32 atoms): 19 s on 4 vCPUs (Intel Xeon).", "r²SCAN single point (32 atoms, 24 k-points, spin-polarised): 42 s on 4 vCPUs (AMD EPYC).", "r²SCAN single point, 18 runs: from 9 s (32 atoms, 72 k-points, light settings) to 2.0 min (64 atoms, 48 k-points, spin-polarised) on 16 vCPUs (AMD EPYC), summing to 11 min.", "r²SCAN relaxation, 3 runs (spin-polarised): from 55 s (32 atoms, 108 k-points, 7 steps) to 2.3 min (64 atoms, 54 k-points, 8 steps) on 16 vCPUs (AMD EPYC), summing to 5.2 min.", "r²SCAN single point with band energies, 3 runs (64 atoms, spin-polarised): from 44 s (18 k-points, bands at 11 k-points) to 3.9 min (48 k-points, bands at 105 k-points) on 16 vCPUs (AMD EPYC), summing to 7.3 min.", "r²SCAN+SOC single point with band energies (64 atoms, 18 k-points, bands at 11 k-points): 27 min on 16 vCPUs (AMD EPYC).", "Together these used 13 vCPU-hours."]}}